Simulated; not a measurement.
{"formula": "Ba3NiIr2O9", "space_group": "P6_3/mmc", "property": "relaxed structure and formation energy", "method": {"name": "r²SCAN+U (U = 2.4 eV on Ni)", "program": "our DFT code", "known_error": "On oxides and halides with a U in our tests, it missed measured formation enthalpies by 0.03 eV per atom and volumes by 1% on average. Its competing phases and elements may have used any of our builds. Put on one zero, their energies agreed within 0.13 meV per atom in nine of ten, but about one magnetic run in fifty ended in another state."}, "notes": ["A learned potential took the relaxation's first steps, and DFT finished it. No distortion of lower symmetry was looked for, except any that an order of spins or orbitals brings, so the crystal may be unstable against one.", "The values with spin–orbit coupling rest on a further run, with no atom moved and the spins started along c. All the others leave it out. In our tests on six compounds, our DFT code and VASP differed by 0.01 eV per atom on average in the coupling's effect on the formation energy.", "The hull is built from a list of measured and predicted phases of these elements, in the same method. Most of those were relaxed by a learned potential and then loosely by DFT, which in a few left the potential's cell as it was.", "The energies of the metals with a U, and of O₂, F₂ and Cl₂, each have a shift that is fitted to measured formation enthalpies.", "The states at the Fermi level are averaged over about 0.1 eV.", "A label such as Ba1 counts that element's sites, in the structure's order.", "The formation energy is relative to bcc Ba, Ni's fitted energy, fcc Ir and O₂'s fitted energy.", "Our list of phases has no other structure of this formula, so none was compared.", "The magnetic orders were compared without spin–orbit coupling, which is strong on Ir, and can change which is lowest.", "r²SCAN+U can choose the wrong magnetic order, or give one to a crystal that really has none."], "caution": "Some of these results are doubtful; see the notes after them.", "values": {"formation_energy_eV_per_atom": -1.965, "energy_above_hull_meV_per_atom": 10, "band_gap_eV": 0.0, "states_at_fermi_level_per_eV_per_atom": 0.43, "unenhanced_sommerfeld_coefficient_mJ_per_K2_per_mol_of_atoms": 1.01, "density_g_per_cm3": 8.1, "volume_Å3_per_atom": 13.66, "magnetic_order": "ferromagnetic", "kind_of_order_is_decided_in_this_method": true, "net_moment_μB_per_formula_unit": 6.0, "formation_energy_with_spin_orbit_eV_per_atom": -1.979, "band_gap_with_spin_orbit_eV": 0.0, "states_at_fermi_level_with_spin_orbit_per_eV_per_atom": 0.26, "dimensions_of_bonding": 3, "is_polar": false, "nearest_neighbours_Å": {"Ir–O": 1.94, "Ni–O": 2.07, "Ba–O": 2.88}, "neighbours": {"Ba1": "12 O (6 at 2.89 and 6 at 2.93 Å) [BaO₁₂ anticuboctahedron]", "Ba2": "12 O (6 at 2.88, 3 at 2.89 and 3 at 2.95 Å) [BaO₁₂ cuboctahedron]", "Ni": "6 O at 2.07 Å [NiO₆ octahedron]", "Ir": "6 O (3 at 1.94 and 3 at 2.03 Å) [IrO₆ octahedron, angles 81 to 93°]", "O1": "2 Ir at 2.03 Å (82° apart) and 4 Ba (2 at 2.89 and 2 at 2.95 Å)", "O2": "1 Ir at 1.94 Å, 1 Ni at 2.07 Å (Ir–O–Ni 178°) and 4 Ba (2 at 2.88, 1 at 2.89 and 1 at 2.93 Å)"}, "shortest_distances_of_other_pairs_Å": {"Ir–Ir": 2.67, "Ba–Ir": 3.44, "Ba–Ni": 3.54}, "lowest_mixture_of_other_formulas": [{"formula": "Ba2NiIrO6", "space_group": "P-3m1", "share_of_atoms": 0.667, "formation_energy_eV_per_atom": -2.005, "structure_is_by_analogy": true}, {"formula": "BaIrO3", "space_group": "Pnma", "share_of_atoms": 0.333, "formation_energy_eV_per_atom": -1.915, "structure_is_from": "our own calculations"}], "energy_above_that_mixture_meV_per_atom": 10}, "structure": {"cell": {"a": 5.765, "c": 14.234}, "sites": [["Ba", "2b", 0, 0, 0.25], ["Ba", "4f", "1/3", "2/3", 0.0856], ["Ni", "2a", 0, 0, 0], ["Ir", "4f", "1/3", "2/3", 0.6563], ["O", "6h", 0.5139, 0.0278, 0.25], ["O", "12k", 0.1706, 0.3412, 0.5824]], "relaxed_in": "r²SCAN+U (U = 2.4 eV on Ni)", "before_relaxation": {"source": "a calculated one from the Materials Project", "space_group": "P6_3/mmc", "cell": {"a": 5.825, "c": 14.353}, "sites": [["Ba", "2b", 0, 0, 0.25], ["Ba", "4f", "1/3", "2/3", 0.0835], ["Ni", "2a", 0, 0, 0], ["Ir", "4f", "1/3", "2/3", 0.6597], ["O", "6h", 0.5106, 0.0212, 0.25], ["O", "12k", 0.1719, 0.3438, 0.5828]]}}, "notes_on_the_results": {"notes": ["Through its 12 O, Ba1 shares faces with 6 Ba, 2 Ni and 6 Ir, and corners with 12 Ba. Through its 12 O, Ba2 shares faces with 7 Ba, 3 Ni and 4 Ir, and corners with 9 Ba and 3 Ir. Through its 6 O, Ni shares faces with 8 Ba, and corners with 6 Ir. Through its 6 O, Ir shares faces with 7 Ba and 1 Ir, and corners with 3 Ba and 3 Ni.", "The BaIrO₃ in the mixture lies 11 meV per atom below a measured form, which is in space group C2/m (COD 4124001).", "The relaxed crystal is itself among the listed phases, one from the Materials Project, and the Materials Project or the COD lists a sample in its space group.", "The Ir ions lie on a symmetry axis and, by a rough count from the net moment, may have their d level partly filled. Uniform strains that split it led to no clearly lower state, but no run started from a Jahn–Teller distortion that alternates from ion to ion. So r²SCAN+U could have missed a gap that needs such a distortion, or an order of the orbitals or charges.", "Occupations of the d shells' natural orbitals, out of 1 for each spin, with U = 2.4 eV on Ni: Ni, majority 1.00 × 3, 0.99 × 2 and minority 0.99 × 3, 0.13 × 2.", "The electrons with a U may settle in several states, and this is the lowest that a search found in this cell.", "With spin–orbit coupling any gap is at most 0.05 eV.", "The crystal comes out as a metal with its U, which suits insulators: a U favours moments, and an order of charges or orbitals that would open a gap can be missed."]}, "run_times": {"relaxation_and_ground_state": ["The learned potential PET-OMat, first guess at the structure, which DFT may not use (30 atoms): 8 s on 4 vCPUs (AMD EPYC).", "Our DFT code, r²SCAN+U single point, 6 runs (30 atoms): from 22 s (108 k-points, light settings) to 38 s (32 k-points, spin-polarised) on 4 vCPUs (AMD EPYC), summing to 2.7 min.", "Our DFT code, r²SCAN+U single point, 18 runs (spin-polarised): from 11 s (30 atoms, 108 k-points, light settings) to 3.3 min (60 atoms, 288 k-points) on 16 vCPUs (AMD EPYC), summing to 12 min.", "Our DFT code, r²SCAN+U single point (120 atoms, 144 k-points, spin-polarised): 5.3 min on 32 vCPUs (AMD EPYC).", "Our DFT code, r²SCAN+U search for the lowest filling of the orbitals, 2 runs (30 atoms, 9 k-points, spin-polarised, light settings): 17 s to 1.7 min each on 4 vCPUs (AMD EPYC).", "Our DFT code, r²SCAN+U relaxation, 3 runs (spin-polarised, 6 steps): from 42 s (30 atoms, 147 k-points) to 3.6 min (120 atoms, 24 k-points) on 16 vCPUs (AMD EPYC), summing to 6.0 min.", "Our DFT code, r²SCAN+U single point with band energies, 2 runs (30 atoms, 576 k-points, spin-polarised): 61 s (bands at 5 k-points) and 68 s (bands at 71 k-points) on 16 vCPUs (AMD EPYC).", "Our DFT code, r²SCAN+U single point with density of states (30 atoms, 50 k-points, 400-point k-mesh for the density of states, spin-polarised): 39 s on 16 vCPUs (AMD EPYC).", "Our DFT code, r²SCAN+U+SOC single point with density of states (30 atoms, 50 k-points, 400-point k-mesh for the density of states): 7.6 min on 16 vCPUs (AMD EPYC).", "Our DFT code, r²SCAN+U+SOC single point with band energies (30 atoms, 50 k-points, bands at 11 k-points): 3.8 min on 16 vCPUs (AMD EPYC).", "Together these used 12 vCPU-hours."]}}